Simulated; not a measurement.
{"material": "amorphous In₅₀Hf₂₇Si₁₇Ge₆ oxide", "nominal_atomic_percent": {"Ge": 2.18, "Hf": 9.82, "In": 18.18, "O": 63.64, "Si": 6.18}, "how_its_cells_were_made": "The learned potential PET-MAD-S 1.6 cooled 6 melts of about 99 atoms (starting temperature 3900 to 4500 K) at 86 to 99 K/ps, with its pressure corrected to DFT's, to 45% of their starting temperature, and then to 300 K in a few ps. VASP, in r²SCAN+rVV10 without spin, then relaxed each glass's atoms and volume at 0 K. Springs kept the hot anions from pairing. So fast a quench leaves more disorder than a real glass has, and the composition may really crystallise or unmix.", "cell": "Number 5 of 6. One cell's values scatter about the glass's.", "atoms_in_the_cell": {"Ge": 2, "Hf": 10, "In": 18, "O": 63, "Si": 6}, "structure": {"method": "A learned potential's quench, last relaxed in r²SCAN+rVV10 by our DFT code.", "cubic_cell_side_angstrom": 10.864, "positions_angstrom": {"Ge": [[10.82, 5.8, 3.14], [1.9, 7.32, 6.04]], "Hf": [[1.7, 1.54, 6.95], [8.78, 8.28, 2.26], [2.78, 7.78, 2.52], [6.95, 4.0, 5.91], [0.0, 9.87, 4.41], [1.59, 2.51, 3.19], [7.73, 5.16, 2.92], [6.56, 0.11, 0.88], [4.18, 3.45, 9.02], [5.16, 2.13, 3.7]], "In": [[6.93, 8.33, 8.61], [10.82, 4.32, 5.99], [10.2, 0.44, 1.22], [3.56, 1.48, 0.56], [3.57, 10.17, 4.41], [8.81, 2.04, 3.63], [4.29, 6.88, 8.23], [8.17, 3.12, 0.51], [9.97, 5.51, 9.14], [3.31, 4.21, 5.53], [4.55, 4.87, 1.65], [1.92, 6.05, 10.51], [7.38, 9.81, 5.3], [9.5, 1.36, 6.77], [5.24, 7.0, 5.33], [9.37, 7.27, 6.11], [4.85, 1.07, 6.71], [0.82, 2.46, 10.08]], "O": [[2.75, 8.38, 0.57], [6.11, 3.76, 8.23], [3.98, 3.79, 3.45], [3.26, 2.91, 7.22], [7.67, 1.04, 7.65], [7.85, 5.31, 7.24], [4.43, 3.38, 0.14], [0.82, 4.33, 3.0], [2.77, 2.01, 9.48], [9.82, 1.98, 10.73], [2.65, 9.81, 9.26], [1.73, 5.63, 5.48], [8.23, 4.51, 9.73], [2.79, 5.92, 1.48], [6.6, 4.52, 1.44], [0.66, 4.49, 9.99], [4.47, 10.51, 0.22], [5.48, 8.2, 7.06], [8.18, 8.8, 6.92], [4.8, 8.3, 9.76], [10.84, 9.22, 9.13], [9.42, 6.32, 2.13], [1.78, 9.63, 3.52], [6.84, 5.59, 4.72], [6.96, 3.18, 3.85], [3.25, 1.31, 3.66], [0.9, 7.23, 3.03], [8.84, 3.12, 5.66], [6.25, 6.29, 9.13], [10.83, 1.38, 3.16], [10.51, 5.97, 7.25], [6.19, 8.47, 4.32], [8.81, 7.44, 9.19], [1.53, 2.92, 5.28], [6.87, 9.33, 1.98], [8.12, 0.99, 1.82], [3.43, 5.27, 9.28], [6.97, 10.23, 9.68], [9.24, 9.0, 0.39], [7.06, 7.06, 2.35], [0.07, 7.0, 10.49], [4.41, 9.18, 2.66], [5.25, 1.2, 8.65], [9.05, 8.47, 4.32], [9.77, 5.59, 4.59], [1.05, 0.0, 0.14], [0.03, 2.83, 7.51], [7.0, 1.72, 10.37], [4.71, 6.82, 2.86], [3.07, 0.15, 6.32], [5.4, 1.39, 1.86], [4.7, 5.41, 6.49], [2.36, 7.39, 7.69], [3.23, 7.88, 4.92], [8.82, 0.36, 4.94], [0.45, 8.28, 5.71], [5.31, 2.82, 5.69], [1.86, 2.38, 1.22], [0.71, 0.67, 8.51], [5.6, 0.27, 4.89], [10.06, 9.81, 2.58], [0.37, 0.44, 5.84], [9.05, 3.71, 2.32]], "Si": [[5.8, 8.17, 2.74], [7.08, 5.01, 8.66], [3.68, 9.24, 10.39], [6.82, 0.86, 9.0], [9.96, 8.22, 10.04], [1.12, 10.3, 9.49]]}}, "density": {"method": "The volume that VASP's r²SCAN+rVV10 gave after the learned potential's quench.", "known_error": "It was 4% from the measured density (root mean square) in 45 oxide glasses and dense films.", "g_per_cm3": 6.7}, "thermal_conductivity": {"method": "Calculated by the harmonic theory of Allen and Feldman, in r²SCAN+rVV10 without spin, by our plane-wave PAW DFT code. That relaxed the cell's atoms again at its volume, to 0.003 eV/Å, and found its force constants by perturbation theory, at 500 eV and Γ. They were interpolated to 4×4×4 wavevectors, with the long-ranged forces of the Born charges. A mode's diffusivity sums its couplings to the others by the heat flux, and we gave that sum's delta function a Gaussian's standard deviation of 1.1 meV, which is four spacings of the lower half of the modes. The modes have Bose–Einstein statistics, and the structure is frozen at every temperature. Anharmonicity, the long free paths of sound waves, any electrons' heat and a film's interfaces are left out.", "known_error": "It usually reads low, and it failed its check on films. For about 55 bulk oxide glasses at room temperature, it gave a median 0.8 of the measured value, and 0.65 to 1.1 for eight in ten. About a quarter of those were measured as diffusivities, which we multiplied by our own heat capacities. For 19 oxide and nitride films the median was 0.8 too, but that range was 0.5 to 1.6, and it predicted the changes between one laboratory's films no better than assuming none. In–Zn and In–Ga–Zn oxides read 0.45 to 0.75, and no oxide of Hf or Zr could be checked. Other temperatures are nearly unchecked, and the cold values can be much lower still, as Si₃N₄'s was at 100 K.", "cautions": ["Some of these results are doubtful; see the notes after them."], "at_300_k_w_per_m_k": 0.692, "along_x_y_and_z_at_300_k_w_per_m_k": [0.731, 0.7, 0.644], "by_temperature_w_per_m_k": {"100 K": 0.384, "150 K": 0.505, "200 K": 0.59, "250 K": 0.649, "300 K": 0.692, "400 K": 0.744, "500 K": 0.774, "600 K": 0.792}, "notes_on_the_results": {"cautions": ["In this cell, some interpolated modes away from Γ are imaginary, and are left out."]}}, "dielectric_response": {"method": "Perturbation theory in r²SCAN+rVV10 by our DFT code, on a shifted 2×2×2 mesh, with the ions' part from the harmonic modes at Γ. One soft mode can dominate that part in a cell.", "known_error": "These weren't themselves checked against measurements. In 356 oxide cells both constants were a median 2% above those of a method in VASP, whose static constant erred by about 25% against measured oxides. That one was 1.6 to 1.8 times too high for five of nine films with much La or Zr, and only 0.4 to 0.6 of the four highest measured constants, those of Nb₂O₅, SrTa₂O₆, LaLuO₃ and a bismuth borate.", "electronic_dielectric_constant": 3.84, "static_dielectric_constant": 14.5, "mean_born_charges_e": {"Ge": 3.49, "Hf": 4.82, "In": 3.27, "O": -2.14, "Si": 3.43}}, "run_times": ["r²SCAN+rVV10 relaxation, perturbation theory with a field and Allen–Feldman sums in our DFT code (99 atoms): 671 s on 16 vCPUs (AMD EPYC)."]}